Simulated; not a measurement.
{"material": "amorphous SiO₂/largely crystalline HfO₂ with an oxide layer of 75% Gd and 25% B", "family": "dipole layers between amorphous silica and largely crystalline hafnia", "design": {"dopant": "B", "codopant": "Gd", "share": 75}, "added_cations_1e14_per_cm2": {"B": 1.81, "Gd": 5.44}, "method": "Learned potentials made this structure. NEP89 quenched the two films, and PET-MAD relaxed them, and then, with every mass set to 25 u, melted the middle of the stack at 5000 K, held it at 3200 K for 4.5 ps, cooled it to 1400 K in 9 ps and then to 100 K, and relaxed it. r²SCAN in VASP at 420 eV (PAW, Γ point, dipole correction) then relaxed it for up to 12 steps, towards 0.12 eV/Å. Atoms tagged 0 stayed where the potentials put them, and those tagged 2 moved as one body. A threshold shift is the vacuum step of a blank, which is the same stack with a layer of HfO₂, less this stack's. The learned potential is poor for open 4f shells, so it melted Y in place of Gd, and only the DFT relaxation tells the two apart. There Gd is trivalent, with its 4f electrons held in the core, so their levels are left out of the gap. Our DFT code has no PAW file of Eu, Gd or Yb with 4f in the core, so VASP calculated these cells. The undoped ones are our DFT code's.", "check_against_measurements": "This method missed its check: for six elements, differences between mean shifts were 0.32 V off, where 0.25 was allowed and predicting no change gives 0.44. That supports a large change's direction, and not its size. The other quantities are unchecked. No measured shift was compared for B. Measured with Gd alone, in other stacks: about −0.35 V from a cap of unknown dose, though +0.11 V without the gate's silicon overlayer (Caraveo-Frescas et al., Applied Physics Letters, 2012).", "limits": "There is no silicon channel, gate metal or fixed charge, and the layer was put at the interface by hand. The potentials have no explicit long-range electrostatics. PET-MAD's energies favour large dipoles more than r²SCAN's do, so it probably exaggerates differences between layers. The slab's free faces can set its gap. The melt's height is fixed by an assumed volume for each oxide, which the added thickness mostly repeats.", "note": "This is one small glass. Its step scatters from glass to glass by 0.6 to 1.2 V, depending on the layer, so only the mean of many is a prediction. A state's shares are of its weight inside VASP's PAW spheres, and another division would give other shares.", "zero_of_the_shifts": "The blank only adds HfO₂ to HfO₂, which should shift nothing, yet its vacuum step lies 0.26 ± 0.05 V from that of the stack with no layer, for an unknown cause. So the zero of these shifts is unsure by about that much, and those from the blank were mostly more negative than the measured ones.", "threshold_shift_of_all_cells_V": {"mean": -0.361, "standard_error": 0.087, "cells": 128, "mean_from_the_stack_with_no_layer": -0.096}, "r2SCAN": {"vacuum_step_hafnia_less_silica_eV": -1.761, "slab_gap_eV": 3.536, "highest_filled_state_shares": {"Si": 0.01, "O": 0.98, "Hf": 0.0, "Gd": 0.01, "B": 0.0}, "lowest_empty_state_shares": {"Si": 0.0, "O": 0.15, "Hf": 0.75, "Gd": 0.09, "B": 0.0}, "threshold_shift_V": 1.14, "largest_force_left_eV_per_angstrom": 0.112, "dopants": {"B": {"effective_coordination_number": 3.41, "oxygen_bond_angstrom": 1.418, "share_of_its_oxygens_on_Si": 0.43, "share_of_its_oxygens_on_Hf": 0.43}, "Gd": {"effective_coordination_number": 5.63, "oxygen_bond_angstrom": 2.304, "share_of_its_oxygens_on_Si": 0.48, "share_of_its_oxygens_on_Hf": 0.68}}, "Si_O_Si_bridges": 39, "oxygens_on_one_Si": 18, "O_O_bonds": 0}, "structure_from_the_learned_potentials": {"cell_angstrom": [10.5, 10.5, 29.0], "elements": "Si O O Si Si O O O O Si O O O Si O Si O Si O O O O Si O Si Si Si Si O O Si O O O Si Si Si Si O O O O Si O O O Si O O O O O O O O Si O O O O O O O O O Si O Si O Si O Si O O O Hf O O Hf O Hf Hf Hf O O Hf Hf O Hf O O O Hf O Hf O O O O O Hf Hf O O Hf O Hf O O O O O O Hf Hf O O Hf O O O O O Hf O Hf O O O Hf O Hf O O O Hf Hf O O Hf O O O O O Gd O O O Gd Gd O O O O O B O Gd Gd B O O Gd", "tags": "01111010111010101101110001110011001101001000010100111111110111100010000121221121212121122221121111212221221111211112212212112222221221121211212111111111111111111111", "positions_angstrom": [[6.169, 8.598, 8.465], [9.761, 8.672, 10.158], [5.869, 3.542, 13.824], [9.08, 9.906, 10.964], [6.772, 3.929, 15.142], [3.147, 6.063, 6.706], [2.386, 4.949, 10.84], [7.966, 6.501, 5.963], [5.436, 8.422, 9.92], [7.032, 9.474, 12.888], [10.225, 3.73, 12.208], [3.481, 0.656, 8.126], [5.67, 3.986, 16.392], [1.668, 5.991, 7.396], [5.372, 9.568, 12.505], [1.436, 3.488, 6.097], [9.529, 9.85, 12.527], [0.743, 2.7, 12.816], [7.749, 8.847, 8.657], [7.776, 2.667, 15.447], [5.103, 0.646, 10.198], [1.6, 7.389, 11.435], [9.06, 3.06, 6.443], [9.16, 4.525, 7.087], [2.323, 1.757, 8.314], [9.531, 4.254, 10.817], [4.668, 4.325, 13.032], [1.42, 6.172, 10.383], [2.502, 4.258, 5.084], [5.231, 5.897, 5.306], [8.629, 7.712, 9.452], [9.829, 3.196, 9.621], [0.892, 1.212, 8.835], [1.892, 6.64, 8.876], [4.913, 9.649, 10.865], [9.46, 9.095, 17.169], [6.396, 6.218, 6.45], [2.242, 8.76, 12.02], [6.425, 4.864, 7.387], [9.197, 1.808, 7.476], [7.453, 5.375, 14.836], [5.918, 7.503, 7.306], [6.14, 3.351, 6.81], [2.119, 2.193, 6.761], [5.834, 2.175, 7.88], [2.956, 2.82, 9.395], [3.899, 4.96, 5.734], [2.687, 8.43, 13.589], [10.445, 3.09, 5.502], [4.702, 3.563, 6.061], [2.233, 4.216, 16.392], [3.362, 9.285, 11.024], [10.4, 5.614, 10.46], [8.03, 4.44, 11.235], [3.383, 4.246, 14.09], [2.934, 3.435, 10.891], [5.1, 5.8, 12.67], [9.168, 0.741, 10.053], [7.493, 2.953, 5.928], [1.278, 5.981, 14.556], [7.273, 0.08, 14.018], [7.762, 7.026, 10.581], [4.341, 3.464, 11.68], [9.209, 6.753, 8.294], [0.376, 6.528, 6.476], [5.028, 0.92, 8.544], [7.492, 9.721, 11.349], [9.854, 1.72, 8.959], [5.696, 10.062, 8.044], [9.309, 6.097, 6.846], [1.32, 4.409, 7.457], [1.971, 4.566, 14.842], [7.425, 10.214, 22.098], [7.568, 5.992, 17.816], [2.171, 2.478, 23.864], [5.675, 3.85, 22.388], [9.074, 0.043, 16.494], [5.649, 1.024, 20.093], [3.927, 6.433, 23.491], [3.592, 6.279, 17.686], [2.174, 3.848, 22.391], [5.598, 10.176, 18.494], [9.174, 9.1, 22.391], [6.197, 9.416, 16.47], [5.677, 5.288, 23.915], [7.458, 2.053, 19.753], [0.382, 7.574, 19.763], [7.423, 7.688, 21.907], [0.427, 6.435, 23.491], [0.422, 7.687, 21.907], [9.174, 7.73, 23.864], [5.939, 8.868, 20.037], [2.231, 10.184, 18.344], [5.676, 0.038, 23.914], [1.994, 4.865, 18.462], [8.16, 8.508, 17.957], [5.813, 6.281, 19.634], [9.212, 3.619, 20.304], [2.172, 7.728, 23.866], [9.204, 8.725, 20.33], [2.174, 9.099, 22.392], [7.426, 6.435, 23.49], [3.919, 7.687, 21.908], [9.22, 1.118, 19.616], [0.425, 1.186, 23.489], [0.424, 10.213, 22.101], [0.301, 2.242, 19.863], [1.047, 3.261, 14.364], [2.004, 8.891, 20.119], [0.317, 6.1, 18.11], [0.421, 2.436, 21.905], [6.917, 1.09, 17.9], [3.893, 9.064, 18.235], [9.196, 4.868, 18.622], [7.573, 7.526, 19.729], [9.174, 0.038, 23.914], [3.918, 2.436, 21.905], [7.003, 0.798, 15.845], [0.426, 4.964, 22.101], [2.175, 0.037, 23.915], [2.158, 3.601, 20.204], [5.672, 2.48, 23.86], [9.726, 7.987, 15.963], [5.866, 4.691, 18.411], [2.177, 5.287, 23.916], [3.925, 1.186, 23.489], [9.172, 2.48, 23.86], [3.925, 4.963, 22.101], [5.672, 7.729, 23.863], [9.175, 3.85, 22.389], [7.552, 3.577, 18.42], [7.425, 1.186, 23.487], [3.924, 10.212, 22.101], [2.015, 1.098, 19.713], [4.026, 1.051, 18.149], [5.674, 9.1, 22.39], [3.94, 2.287, 19.83], [7.42, 2.439, 21.904], [5.655, 3.567, 20.183], [1.142, 7.925, 15.001], [9.176, 5.288, 23.914], [9.143, 6.242, 20.04], [7.426, 4.965, 22.099], [3.918, 3.707, 18.34], [1.853, 0.866, 16.679], [0.123, 1.251, 15.532], [7.142, 8.034, 13.663], [0.361, 9.116, 18.056], [2.049, 6.265, 19.914], [4.566, 9.248, 14.791], [7.288, 7.309, 15.956], [0.526, 9.807, 14.435], [0.117, 1.299, 13.297], [4.89, 7.248, 15.889], [2.001, 2.506, 11.858], [1.293, 10.044, 12.133], [3.751, 7.133, 16.623], [4.973, 0.94, 15.406], [3.906, 7.433, 19.723], [3.82, 2.486, 16.407], [0.264, 10.3, 13.053], [0.31, 3.501, 18.253], [2.671, 8.009, 16.232], [7.189, 6.049, 12.347]]}, "structure_after_r2SCAN": {"cell_angstrom": [10.5, 10.5, 29.0], "elements": "Si O O Si Si O O O O Si O O O Si O Si O Si O O O O Si O Si Si Si Si O O Si O O O Si Si Si Si O O O O Si O O O Si O O O O O O O O Si O O O O O O O O O Si O Si O Si O Si O O O Hf O O Hf O Hf Hf Hf O O Hf Hf O Hf O O O Hf O Hf O O O O O Hf Hf O O Hf O Hf O O O O O O Hf Hf O O Hf O O O O O Hf O Hf O O O Hf O Hf O O O Hf Hf O O Hf O O O O O Gd O O O Gd Gd O O O O O B O Gd Gd B O O Gd", "tags": "01111010111010101101110001110011001101001000010100111111110111100010000121221121212121122221121111212221221111211112212212112222221221121211212111111111111111111111", "positions_angstrom": [[6.169, 8.598, 8.465], [9.835, 8.757, 10.048], [5.951, 3.645, 13.629], [9.134, 9.927, 10.93], [6.88, 3.992, 14.948], [3.147, 6.063, 6.706], [2.368, 5.004, 10.866], [7.966, 6.501, 5.963], [5.466, 8.411, 9.926], [7.046, 9.496, 12.772], [10.056, 3.788, 12.144], [3.481, 0.656, 8.126], [5.788, 4.082, 16.194], [1.668, 5.991, 7.396], [5.378, 9.605, 12.421], [1.436, 3.488, 6.097], [9.6, 9.806, 12.489], [0.63, 2.777, 12.686], [7.749, 8.847, 8.657], [7.874, 2.724, 15.248], [5.115, 0.674, 10.188], [1.535, 7.468, 11.385], [9.06, 3.06, 6.443], [9.16, 4.525, 7.087], [2.323, 1.757, 8.314], [9.475, 4.296, 10.684], [4.666, 4.355, 12.891], [1.398, 6.211, 10.373], [2.502, 4.258, 5.084], [5.231, 5.897, 5.306], [8.688, 7.758, 9.428], [9.901, 3.22, 9.558], [0.892, 1.212, 8.835], [1.892, 6.64, 8.876], [4.905, 9.668, 10.807], [9.578, 9.174, 16.932], [6.396, 6.218, 6.45], [2.226, 8.846, 11.888], [6.425, 4.864, 7.387], [9.197, 1.808, 7.476], [7.595, 5.416, 14.638], [5.918, 7.503, 7.306], [6.14, 3.351, 6.81], [2.119, 2.193, 6.761], [5.834, 2.175, 7.88], [2.942, 2.882, 9.328], [3.899, 4.96, 5.734], [2.728, 8.52, 13.434], [10.445, 3.09, 5.502], [4.702, 3.563, 6.061], [2.231, 4.361, 16.218], [3.35, 9.316, 10.877], [10.386, 5.645, 10.423], [7.936, 4.46, 10.942], [3.43, 4.251, 14.004], [2.881, 3.476, 10.822], [5.031, 5.837, 12.488], [9.178, 0.804, 10.092], [7.493, 2.953, 5.928], [1.326, 6.077, 14.322], [7.314, 0.117, 13.874], [7.9, 7.128, 10.64], [4.284, 3.424, 11.613], [9.209, 6.753, 8.294], [0.376, 6.528, 6.476], [5.028, 0.92, 8.544], [7.54, 9.756, 11.266], [9.854, 1.72, 8.959], [5.696, 10.062, 8.044], [9.309, 6.097, 6.846], [1.32, 4.409, 7.457], [1.98, 4.657, 14.659], [7.545, 10.359, 21.846], [7.682, 6.064, 17.6], [2.291, 2.623, 23.612], [5.795, 3.995, 22.136], [9.121, 0.108, 16.29], [5.746, 1.161, 19.884], [4.047, 6.578, 23.239], [3.724, 6.311, 17.485], [2.295, 3.993, 22.139], [5.677, 10.315, 18.281], [9.294, 9.245, 22.139], [6.296, 9.522, 16.35], [5.798, 5.433, 23.663], [7.558, 2.168, 19.52], [0.49, 7.698, 19.531], [7.544, 7.833, 21.655], [0.547, 6.58, 23.239], [0.542, 7.832, 21.655], [9.295, 7.874, 23.612], [6.053, 9.001, 19.799], [2.341, 10.32, 18.144], [5.797, 0.183, 23.662], [2.088, 4.982, 18.252], [8.317, 8.563, 17.754], [5.964, 6.399, 19.401], [9.346, 3.766, 20.076], [2.292, 7.873, 23.614], [9.332, 8.866, 20.094], [2.294, 9.244, 22.14], [7.547, 6.58, 23.238], [4.04, 7.832, 21.656], [9.332, 1.27, 19.355], [0.545, 1.33, 23.237], [0.545, 10.358, 21.849], [0.405, 2.384, 19.632], [1.037, 3.373, 14.195], [2.108, 9.038, 19.881], [0.419, 6.219, 17.902], [0.541, 2.581, 21.653], [7.02, 1.207, 17.707], [3.984, 9.189, 17.962], [9.3, 4.993, 18.404], [7.695, 7.658, 19.513], [9.295, 0.183, 23.662], [4.038, 2.581, 21.653], [7.092, 0.873, 15.669], [0.547, 5.109, 21.849], [2.296, 0.182, 23.663], [2.259, 3.742, 19.973], [5.792, 2.625, 23.608], [9.816, 8.059, 15.729], [5.98, 4.801, 18.193], [2.298, 5.432, 23.664], [4.045, 1.331, 23.237], [9.292, 2.625, 23.608], [4.045, 5.108, 21.849], [5.793, 7.874, 23.61], [9.295, 3.995, 22.137], [7.663, 3.687, 18.214], [7.546, 1.331, 23.235], [4.044, 10.357, 21.849], [2.115, 1.251, 19.49], [4.118, 1.16, 17.955], [5.794, 9.245, 22.138], [4.045, 2.41, 19.6], [7.54, 2.584, 21.652], [5.758, 3.699, 19.95], [1.234, 8.007, 14.816], [9.296, 5.433, 23.662], [9.255, 6.387, 19.806], [7.546, 5.11, 21.847], [4.015, 3.807, 18.117], [1.958, 1.004, 16.506], [0.156, 1.439, 15.445], [7.134, 8.068, 13.545], [0.49, 9.23, 17.793], [2.144, 6.404, 19.678], [4.617, 9.33, 14.67], [7.4, 7.396, 15.762], [0.652, 9.934, 14.364], [0.047, 1.366, 13.194], [5.02, 7.31, 15.725], [1.874, 2.563, 11.718], [1.326, 10.166, 12.032], [3.867, 7.163, 16.421], [5.081, 1.026, 15.252], [4.034, 7.55, 19.469], [3.877, 2.614, 16.165], [0.304, 10.378, 12.989], [0.395, 3.608, 18.013], [2.77, 7.998, 16.019], [7.174, 6.0, 12.254]]}, "run_times": ["melt and quench of 2 cells with the learned potential PET-MAD, 64 runs (164 atoms): 2,567 to 9,556 s each on 4 vCPUs (AMD EPYC, Intel Xeon).", "r²SCAN relaxation in VASP, 128 runs (164 atoms): 756 to 5,720 s each on 16 vCPUs (AMD EPYC, Intel Xeon).", "HSE06 single point in VASP, 4 runs (164 atoms): 1,456 to 2,248 s each on 16 vCPUs (AMD EPYC, Intel Xeon)."]}